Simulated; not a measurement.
{"formula": "Zn3SeS2", "space_group": "Cc", "property": "point defect", "of": {"defect": "F on S's site", "site": ["S", "4a", 0.3857, 0.2524, 0.6301]}, "method": {"name": "r²SCAN supercell at one k-point, searched from several starting structures in PBEsol, corrected for its size, and set against HSE06's band edges", "program": "VASP 6.6.1, with our DFT code for the band edges and the permittivity, and pydefect 0.10.1 for the correction", "known_error": "Twenty donors' levels were 0.15 eV from measured ones on average, but the seven deeper than 0.1 eV were 0.4 off and the worst 1.4; formation energies were 0.5 eV off for Schottky and Frenkel pairs, nearly all in halides, and a like calculation of neutral oxygen vacancies was 0.8 eV off."}, "notes": ["The remaining notes are on the crystal's structure and ground state.", "The gap in r²SCAN is typically 20 to 30% too narrow, by our tests."], "caution": "Some of these results are doubtful; see the notes after them.", "values": {"host_band_gap_eV": 2.98, "stable_charges": [1, -1], "transition_levels": [{"charges": "+1/-1", "above_valence_band_eV": 2.27, "below_conduction_band_eV": 0.71}], "formation_energy_with_fermi_level_at_valence_band_top_eV": {"+1": -0.47, "-1": 4.08}, "formation_energy_with_fermi_level_in_mid_gap_eV": 1.02, "growth_for_these_energies": {"favours_the_defect": "most", "chemical_potentials_from_elements_at_0_K_eV": {"F": -3.89, "S": -1.96}, "in_equilibrium_with": ["the phases into which the crystal would decompose, in its place", "elemental Zn", "solid ZnS from the Materials Project", "solid ZnF₂ from the Materials Project"]}}, "structure": {"cell": {"a": 6.712, "b": 11.63, "c": 6.71, "beta": 109.46}, "sites": [["Zn", "4a", 0, 0.0828, 0], ["Zn", "4a", 0.0152, 0.2437, 0.5009], ["Zn", "4a", 0.0183, 0.4102, 0.0132], ["Se", "4a", 0.386, 0.0848, 0.1288], ["S", "4a", 0.3857, 0.2524, 0.6301], ["S", "4a", 0.3865, 0.417, 0.1297]], "relaxed_in": "r²SCAN", "starting_structure": "a calculated one from the Alexandria database"}, "ground_state": {"method": "r²SCAN", "program": "our DFT code", "energy_above_hull_meV_per_atom": 6, "magnetic_order": "none"}, "notes_on_the_results": {"notes": ["Charges from +1 to −1 were calculated, in a supercell of 48 atoms whose images lie 10.3 Å apart. There, at one mean-value k-point, away from Γ, VASP relaxed 13 defect structures with PBEsol, and then, with r²SCAN, the best at each charge that the defect held. A relaxation stops, often at its first step in the second functional, once it is predicted to gain under 4 meV more in the first or 8 meV in the second, and that gain is counted. One that runs out of steps may have up to 50 meV left. The size correction (after Kumagai and Oba) uses a static permittivity of 8.9. Of two sites it is on the one that is lowest at a charge of +1, by 0.03 eV in PBEsol. Its other charges were started only there, and on another site its levels may differ.", "Aligned by the mean electrostatic potential, HSE06's valence-band top lies 0.40 eV below r²SCAN's, and its conduction-band bottom 0.20 eV above r²SCAN's, whose gap is 2.38 eV with the supercell's settings. Unless it is said below, a deep level stays put while those edges move, so its depth changes by that edge's shift.", "The level (+1/−1) takes more than one electron at once (negative U), and there the charge 0 lies 0.24 eV higher with its electron self-trapped (and its self-interaction taken out).", "At a charge of +1, it has 2 Zn at 2.04 Å, where S had 4 Zn at 2.34 Å (of which 2 Zn are now 3.00 to 3.20 Å away), and lies 0.5 Å off the site. At a charge of −1, it has 2 Zn at 1.99 Å, where S had 4 Zn at 2.34 Å (of which 2 Zn are now 2.67 to 3.04 Å away), and lies 1.1 Å off the site, and one Zn atom has moved 1.0 Å off its site.", "These energies put the crystal 6 meV per atom above its competing phases of other formulas, which is within the functional's error, so it is taken as level with them, which narrows the chemical potentials' range or fixes them.", "The following capture's numbers are only for information, and aren't settled, since one of its two states is never stable. At a charge of 0 the defect can capture a hole from the valence-band top, which frees 2.51 eV. The atoms then move, by 8.2 amu^½ Å in mass-weighted distance, and give 1.18 eV to phonons, so the emission peaks at 1.34 eV. Of that relaxation, 0.15 eV is the correction for the cell's size, mostly for the ions' polarisation beyond it. The motion and its forces are only those within the cell. By the forces that set off that motion, the phonons' mean energy is 21 meV, and so the Huang–Rhys factor is 55. That makes the band 0.37 eV wide at half its height in the cold, and 0.60 eV at 300 K. The two states' parabolas cross 0.38 eV up, which is the classical barrier to capture without light. Any error in HSE06's gap passes into these energies. This capture is at the level (+1/0), 2.51 eV above the valence-band top and 0.47 eV below the conduction-band bottom. That isn't among the levels above, since the state at a charge of 0 misses being stable by 0.24 eV where it comes nearest. In that state the electron traps itself. It is shared by two Zn, which close from 4.15 to 3.26 Å and hold 27% and 14% of its orbital.", "With the Fermi level at the valence-band top, the formation energy is 2.04 eV at a charge of 0. By these runs that charge is never stable.", "F₂ is taken as no richer than at 1000 K and 1 bar, and all else is at 0 K. With the Fermi level less than 0.47 eV above the valence-band top its energy is below zero, so it would form until it had pushed the Fermi level back.", "Only the nearest neighbours are listed, so longer bonds may be left out. HSE06 often makes so wide a gap too narrow, by a few tenths of an eV or, in the widest, by over 2 eV, so levels may lie further from one edge or both than is given, and one just inside the true gap may be missed. The edges' error also passes into the formation energies of charged states, and of those with a shallow or localised carrier."]}, "run_times": {"this_property": ["Our DFT code, r²SCAN single point (12 atoms, 36 k-points): 7 s on 4 vCPUs (Intel Xeon 6975P-C).", "Our DFT code, HSE06 single point with band energies (12 atoms, 36 k-points, bands at 1 k-point): 80 s on 16 vCPUs (AMD EPYC).", "Our DFT code, r²SCAN single point with band energies (12 atoms, 100 k-points, bands at 4 k-points): 27 s on 4 vCPUs (AMD EPYC).", "Our DFT code, r²SCAN DFPT Γ-point phonons, permittivity and Born charges with their ground state (12 atoms, 4×4×4 k-mesh, further k-points of its own for the field's response): 79 s on 16 vCPUs (AMD EPYC).", "pydefect, finite-size charge corrections, 15 runs: 2 to 3 s each on 4 vCPUs, summing to 32 s.", "Its runs, timed or not, include those on the perfect crystal, and any on an element, but not those behind its hull of competing phases."]}}